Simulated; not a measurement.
{"formula": "UNp2O6", "space_group": "Immm", "property": "electric field gradients and quadrupole couplings", "method": {"name": "r²SCAN+U (U = 1 eV on uranium and 1 eV on Np)", "program": "dft", "known_error": "In our tests on 74 crystals, none a known magnet or with a U, 83 quadrupole couplings lay typically 10% from the measured ones, but small ones can be far off, and in four salts with nearly degenerate d orbitals Fe's Mössbauer splittings were mostly 1.6 to 3 times too large."}, "notes": ["The gradients are for atoms at rest. Vzz is the tensor's principal value of largest size. A coupling is the size of eQVzz/h, for the isotope's tabulated quadrupole moment Q (Stone, IAEA, INDC(NDS)-0833, 2021). A site's number counts its element's sites in the structure's order.", "Spin–orbit coupling is left out, which can move the gradients at and beside U and Np. In our tests it moved some heavy elements' by next to nothing, and Bi's in Bi₂Se₃ by over half.", "The remaining notes are on the crystal's structure and ground state.", "The ground state's moments on uranium and neptunium are the spins alone, without the orbital moments that spin–orbit coupling brings. The real moments on uranium and neptunium, and their order, may be quite different, or they may vanish.", "In our tests on UO₂, CeO₂ and CeF₃, the gap in r²SCAN+U was about 1 to 3 eV too narrow (against the measured gaps in Chen and Kaltsoyannis, J. Phys. Chem. C 126, 11426, 2022; Lukens et al., Chemical Science, 2023; and Itoh et al., Journal of Luminescence, 2009).", "r²SCAN+U can choose the wrong magnetic order, or give one to a crystal that really has none."], "caution": "Some of these results are doubtful; see the notes after them.", "structure": {"cell": {"a": 3.86, "b": 5.448, "c": 11.562}, "sites": [["U", "2a", 0, 0, 0], ["Np", "4i", 0, 0, 0.3331], ["O", "4h", 0, 0.2492, 0.5], ["O", "8l", 0, 0.2503, 0.1672]], "relaxed_in": "r²SCAN+U (U = 1 eV on uranium and 1 eV on Np)", "starting_structure": "a calculated one from the Alexandria database"}, "values": {"sites": {"U": {"Vzz_1e21_V_per_m2": null}, "Np": {"Vzz_1e21_V_per_m2": null}, "O1": {"Vzz_1e21_V_per_m2": -0.42, "asymmetry": 0.92, "Vzz_axis": "at 19° to its shortest bond (to U)", "isotope": "17O", "quadrupole_coupling_size_MHz": 0.26, "highest_NQR_line_MHz": 0.07}, "O2": {"Vzz_1e21_V_per_m2": -0.63, "asymmetry": 0.29, "isotope": "17O", "quadrupole_coupling_size_MHz": 0.392, "highest_NQR_line_MHz": 0.116}}}, "ground_state": {"method": "r²SCAN+U", "program": "dft", "energy_above_hull_meV_per_atom": 3, "magnetic_order": "ferromagnetic"}, "notes_on_the_results": {"notes": ["In 10²¹ V/m², Vzz comes out as +8.87 (asymmetry 0.91) at U and +0.75 (asymmetry 0.88) at Np. That isn't given as a value, since the f shell may be partly filled, and this calculation can't be relied on for which of its orbitals are filled.", "By Löwdin's projections, O1's p orbital along the axis of Vzz holds 1.62 electrons, and the two across it 1.61 each on average; O2's p orbital along the axis of Vzz holds 1.62 electrons, and the two across it 1.61 each on average. These counts move charge from anions to cations, so they compare only between sites with like neighbours, and to about 0.03 electron. In our tests an imbalance of under 0.2 electron followed the gradient poorly.", "The gradients are those of the magnetic state, whose order, uneven filling of the orbitals or slight distortion can give a site a gradient or an asymmetry that the structure's symmetry forbids. Where it makes a site's atoms differ, the largest is given. Vzz runs from −0.63 to −0.19 at O2. An NQR line leaves out the hyperfine field of that order, which would split it.", "Where the asymmetry is near 1, Vzz's sign and axis say little.", "The remaining notes are on the crystal's structure and ground state.", "An order of the f orbitals strains the crystal by up to 0.7% and shifts atoms by up to 0.05 Å, which is averaged out in the structure that is given.", "The electrons with a U may settle in several states, and this is the lowest that a search found in this cell."]}, "run_times": {"this_property": ["r²SCAN+U single point with electric field gradients (9 atoms, 360 k-points, spin-polarised): 71 s on 16 vCPUs (Intel Xeon).", "r²SCAN+U single point (9 atoms, 360 k-points, spin-polarised): 82 s on 16 vCPUs (Intel Xeon).", "Together these used 41 vCPU-minutes."]}}